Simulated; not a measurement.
{"series": "Sb in place of the Si on the dangling bonds in a stack of nitrided SiO₂ on 4H-SiC(11-20)", "what_changes": "the site", "about": "These values are gathered from the members' own records, and the series may have further members that aren't given here. A pair of members is compared in the methods that have both. The methods disagree on it if two put it in opposite orders, each by more than any stated margin, and it's otherwise too close to tell if one is within that margin. Signs are counted likewise. A percentage is null where the mean size is within the margin. Agreement between methods doesn't show that they're right.", "quantities": [{"quantity": "the energy that passivation takes up, in eV, with atoms exchanged with their elements and the Fermi level at mid-gap in 4H-SiC", "methods_and_checks": ["Plane-wave PAW DFT, with waves that fade out about a cutoff of 510 eV and end at 561, the one k-point (¼, ¼, ¼) and 0.01 eV of Gaussian smearing. The meta-GGA r²SCAN and the screened hybrid HSE06 each relaxed all the atoms, at a fixed lattice. The learned potential PET-MAD proposed the forms. Each defect is in its lowest held charge, and a group such as OH is whole unless a note says otherwise. A layer's band edges are calculated apart, in the same functional on a k-mesh, and lined up by the potential at its inner atoms. They are the bulk material's, and lack a thin layer's confinement, though a monolayer's are those of the lone sheet. A crystal's have r²SCAN's shift from spin–orbit coupling, which nothing else has, and a glass's lie in the tails of its bands. Against 10 measured activation energies of H₂'s reaction with dangling bonds and of the H's loss, with zero-point terms, HSE06 was 0.35 eV off on average (16% of their size). That missed our marks, but beat predicting no change between like cases. The others' mean misses were: HISS 0.36 eV (17%), r²SCAN 0.39 eV (18%). At the Si and Ge of a channel, its barriers counted from H₂ in the gas were on average 0.33 eV too low (21%), and its energies to free an H atom 0.48 eV too high (18%). Some of the measured barriers count from H₂ dissolved in the oxide, which could move that first error by 0.1 eV (6%) either way. Those are all in Si, SiGe, SiC or SiO₂, and no other material's, passivant's or step's energy was checked. r²SCAN's anharmonic X–H stretches were on average 2.6% from 12 measured ones, some of them on free surfaces. That failed our check, as it did no better between like cases than predicting no change. Against 10 measured levels of dangling bonds at Si and SiC under SiO₂, HSE06 was 0.58 eV off on average (28% of the gap). That failed our check, as it did no better between like cases than predicting no change. On Si its +1/0 levels were on average 0.31 eV too low (28%), and its 0/−1 levels 0.13 eV too high (12%). On SiC those of a C adatom over a second-layer C, which may not be the measured centre, were 2.01 eV too high (62%). On the hollow site, which was tried afterwards, its +1/0 level was 0.43 eV too low (13%), and its 0/−1 level 0.92 eV too high (28%). Against 46 measured levels of main-group defects in bulk crystals, placed in the middle of such stacks' channels, HSE06 gave a value for 43, and was 0.13 eV off on average (7% of the gap). That missed our marks, but beat predicting no change between like cases. Against 24 measured levels of transition metals placed likewise, HSE06 was 0.18 eV off on average (13% of the gap). That passed our check. Against 9 measured levels in insulators, which are less surely assigned, HSE06 gave a value for 7, and was 0.54 eV off on average (8% of the insulator's calculated gap), mostly too low. That missed our marks, but beat predicting no change between like cases. Against 36 measured valence offsets at insulators, HSE06 was 0.73 eV off on average (36% of their size), mostly too low. That missed our marks, but beat predicting no change between like cases. HSE06's isotropic hyperfine couplings were a median of 22% from 9 measured ones. That missed our marks, but beat predicting no change between like cases."], "members": [{"member": "a dangling bond on Si, backed by two C and one N, at H162, 0.7 Å into the 4H-SiC from interface 1, 4H-SiC(11-20) under nitrided SiO₂", "HSE06": 0.45, "HISS": 0.5, "r²SCAN": 0.44}, {"member": "a dangling bond on Si, backed by two C and one N, at H164, 0.7 Å into the 4H-SiC from interface 2, 4H-SiC(11-20) under nitrided SiO₂", "HSE06": 0.38, "HISS": 0.43, "r²SCAN": 0.37}], "agreement": {"margin": 0.05, "all methods": {"on_each_member's_sign": {"agree": 2, "disagree": 0}, "on_each_pair's_order": {"agree": 1, "disagree": 0}}, "HISS against HSE06": {"on_each_member's_sign": {"agree": 2, "disagree": 0}, "on_each_pair's_order": {"agree": 1, "disagree": 0}, "mean_difference": 0.05, "mean_absolute_difference_as_percent_of_the_mean_size": 12.0, "mean_absolute_difference_in_changes_between_members_as_percent_of_their_mean_size": 0.0}, "r²SCAN against HSE06": {"on_each_member's_sign": {"agree": 2, "disagree": 0}, "on_each_pair's_order": {"agree": 1, "disagree": 0}, "mean_difference": -0.01, "mean_absolute_difference_as_percent_of_the_mean_size": 2.4, "mean_absolute_difference_in_changes_between_members_as_percent_of_their_mean_size": 0.0}}}, {"quantity": "the level 0/−1 with the passivant, in eV over the valence edge of 4H-SiC", "methods_and_checks": ["Plane-wave PAW DFT, with waves that fade out about a cutoff of 510 eV and end at 561, the one k-point (¼, ¼, ¼) and 0.01 eV of Gaussian smearing. The meta-GGA r²SCAN and the screened hybrid HSE06 each relaxed all the atoms, at a fixed lattice. The learned potential PET-MAD proposed the forms. Each defect is in its lowest held charge, and a group such as OH is whole unless a note says otherwise. A layer's band edges are calculated apart, in the same functional on a k-mesh, and lined up by the potential at its inner atoms. They are the bulk material's, and lack a thin layer's confinement, though a monolayer's are those of the lone sheet. A crystal's have r²SCAN's shift from spin–orbit coupling, which nothing else has, and a glass's lie in the tails of its bands. Against 10 measured activation energies of H₂'s reaction with dangling bonds and of the H's loss, with zero-point terms, HSE06 was 0.35 eV off on average (16% of their size). That missed our marks, but beat predicting no change between like cases. The others' mean misses were: HISS 0.36 eV (17%), r²SCAN 0.39 eV (18%). At the Si and Ge of a channel, its barriers counted from H₂ in the gas were on average 0.33 eV too low (21%), and its energies to free an H atom 0.48 eV too high (18%). Some of the measured barriers count from H₂ dissolved in the oxide, which could move that first error by 0.1 eV (6%) either way. Those are all in Si, SiGe, SiC or SiO₂, and no other material's, passivant's or step's energy was checked. r²SCAN's anharmonic X–H stretches were on average 2.6% from 12 measured ones, some of them on free surfaces. That failed our check, as it did no better between like cases than predicting no change. Against 10 measured levels of dangling bonds at Si and SiC under SiO₂, HSE06 was 0.58 eV off on average (28% of the gap). That failed our check, as it did no better between like cases than predicting no change. On Si its +1/0 levels were on average 0.31 eV too low (28%), and its 0/−1 levels 0.13 eV too high (12%). On SiC those of a C adatom over a second-layer C, which may not be the measured centre, were 2.01 eV too high (62%). On the hollow site, which was tried afterwards, its +1/0 level was 0.43 eV too low (13%), and its 0/−1 level 0.92 eV too high (28%). Against 46 measured levels of main-group defects in bulk crystals, placed in the middle of such stacks' channels, HSE06 gave a value for 43, and was 0.13 eV off on average (7% of the gap). That missed our marks, but beat predicting no change between like cases. Against 24 measured levels of transition metals placed likewise, HSE06 was 0.18 eV off on average (13% of the gap). That passed our check. Against 9 measured levels in insulators, which are less surely assigned, HSE06 gave a value for 7, and was 0.54 eV off on average (8% of the insulator's calculated gap), mostly too low. That missed our marks, but beat predicting no change between like cases. Against 36 measured valence offsets at insulators, HSE06 was 0.73 eV off on average (36% of their size), mostly too low. That missed our marks, but beat predicting no change between like cases. HSE06's isotropic hyperfine couplings were a median of 22% from 9 measured ones. That missed our marks, but beat predicting no change between like cases."], "members": [{"member": "a dangling bond on Si, backed by two C and one N, at H162, 0.7 Å into the 4H-SiC from interface 1, 4H-SiC(11-20) under nitrided SiO₂", "HSE06": 3.88, "HISS": 4.33, "TASK": 3.62}, {"member": "a dangling bond on Si, backed by two C and one N, at H164, 0.7 Å into the 4H-SiC from interface 2, 4H-SiC(11-20) under nitrided SiO₂", "HSE06": 3.95, "HISS": 4.42, "TASK": 3.73}], "agreement": {"margin": 0.05, "HISS against HSE06": {"on_each_member's_sign": {"agree": 2, "disagree": 0}, "on_each_pair's_order": {"agree": 1, "disagree": 0}, "mean_difference": 0.46, "mean_absolute_difference_as_percent_of_the_mean_size": 11.7, "mean_absolute_difference_in_changes_between_members_as_percent_of_their_mean_size": 28.6}, "TASK against HSE06": {"on_each_member's_sign": {"agree": 2, "disagree": 0}, "on_each_pair's_order": {"agree": 1, "disagree": 0}, "mean_difference": -0.24, "mean_absolute_difference_as_percent_of_the_mean_size": 6.1, "mean_absolute_difference_in_changes_between_members_as_percent_of_their_mean_size": 57.1}}}, {"quantity": "the level −1/−2 with the passivant, in eV over the valence edge of 4H-SiC", "methods_and_checks": ["Plane-wave PAW DFT, with waves that fade out about a cutoff of 510 eV and end at 561, the one k-point (¼, ¼, ¼) and 0.01 eV of Gaussian smearing. The meta-GGA r²SCAN and the screened hybrid HSE06 each relaxed all the atoms, at a fixed lattice. The learned potential PET-MAD proposed the forms. Each defect is in its lowest held charge, and a group such as OH is whole unless a note says otherwise. A layer's band edges are calculated apart, in the same functional on a k-mesh, and lined up by the potential at its inner atoms. They are the bulk material's, and lack a thin layer's confinement, though a monolayer's are those of the lone sheet. A crystal's have r²SCAN's shift from spin–orbit coupling, which nothing else has, and a glass's lie in the tails of its bands. Against 10 measured activation energies of H₂'s reaction with dangling bonds and of the H's loss, with zero-point terms, HSE06 was 0.35 eV off on average (16% of their size). That missed our marks, but beat predicting no change between like cases. The others' mean misses were: HISS 0.36 eV (17%), r²SCAN 0.39 eV (18%). At the Si and Ge of a channel, its barriers counted from H₂ in the gas were on average 0.33 eV too low (21%), and its energies to free an H atom 0.48 eV too high (18%). Some of the measured barriers count from H₂ dissolved in the oxide, which could move that first error by 0.1 eV (6%) either way. Those are all in Si, SiGe, SiC or SiO₂, and no other material's, passivant's or step's energy was checked. r²SCAN's anharmonic X–H stretches were on average 2.6% from 12 measured ones, some of them on free surfaces. That failed our check, as it did no better between like cases than predicting no change. Against 10 measured levels of dangling bonds at Si and SiC under SiO₂, HSE06 was 0.58 eV off on average (28% of the gap). That failed our check, as it did no better between like cases than predicting no change. On Si its +1/0 levels were on average 0.31 eV too low (28%), and its 0/−1 levels 0.13 eV too high (12%). On SiC those of a C adatom over a second-layer C, which may not be the measured centre, were 2.01 eV too high (62%). On the hollow site, which was tried afterwards, its +1/0 level was 0.43 eV too low (13%), and its 0/−1 level 0.92 eV too high (28%). Against 46 measured levels of main-group defects in bulk crystals, placed in the middle of such stacks' channels, HSE06 gave a value for 43, and was 0.13 eV off on average (7% of the gap). That missed our marks, but beat predicting no change between like cases. Against 24 measured levels of transition metals placed likewise, HSE06 was 0.18 eV off on average (13% of the gap). That passed our check. Against 9 measured levels in insulators, which are less surely assigned, HSE06 gave a value for 7, and was 0.54 eV off on average (8% of the insulator's calculated gap), mostly too low. That missed our marks, but beat predicting no change between like cases. Against 36 measured valence offsets at insulators, HSE06 was 0.73 eV off on average (36% of their size), mostly too low. That missed our marks, but beat predicting no change between like cases. HSE06's isotropic hyperfine couplings were a median of 22% from 9 measured ones. That missed our marks, but beat predicting no change between like cases."], "members": [{"member": "a dangling bond on Si, backed by two C and one N, at H162, 0.7 Å into the 4H-SiC from interface 1, 4H-SiC(11-20) under nitrided SiO₂", "HSE06": 4.0, "HISS": 4.42, "TASK": 3.7}, {"member": "a dangling bond on Si, backed by two C and one N, at H164, 0.7 Å into the 4H-SiC from interface 2, 4H-SiC(11-20) under nitrided SiO₂", "HSE06": 4.03, "HISS": 4.47, "TASK": 3.81}], "agreement": {"margin": 0.05, "HISS against HSE06": {"on_each_member's_sign": {"agree": 2, "disagree": 0}, "on_each_pair's_order": {"agree": 0, "disagree": 0, "too_close_to_tell": 1}, "mean_difference": 0.43, "mean_absolute_difference_as_percent_of_the_mean_size": 10.7, "mean_absolute_difference_in_changes_between_members_as_percent_of_their_mean_size": null}, "TASK against HSE06": {"on_each_member's_sign": {"agree": 2, "disagree": 0}, "on_each_pair's_order": {"agree": 0, "disagree": 0, "too_close_to_tell": 1}, "mean_difference": -0.26, "mean_absolute_difference_as_percent_of_the_mean_size": 6.5, "mean_absolute_difference_in_changes_between_members_as_percent_of_their_mean_size": null}}}]}